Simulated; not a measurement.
{"formula": "WPd6Au", "space_group": "P4/mmm", "property": "Bader charges", "method": {"name": "r²SCAN, with Bader's analysis of the density", "program": "our DFT code", "known_error": "In our tests on over 100 crystals, our DFT code's and VASP's mean charges of an element differed by 0.01 e in the median, and by about 0.3 e at most, in perchlorates, where our DFT code's match a calculation with all the electrons."}, "notes": ["Sites are numbered by element in the order of the structure's list, and are given only where an element's atoms differ by 0.05 e or more.", "A Bader charge is not an oxidation state: in a salt it's usually smaller, and in an alloy it also counts how the atoms share the space.", "Our own script averages the atoms' charges, and gives any maximum of the density on a bond between two like atoms of a non-metal or metalloid to those atoms.", "Electrons between the atoms, as in an electride, count as an atom's unless the density has a maximum there.", "The values leave out spin–orbit coupling."], "values": {"mean_charges_e": {"W": 1.22, "Pd": -0.16, "Au": -0.25}, "charges_of_unlike_sites_e": {"Pd1": -0.28, "Pd2": 0.0, "Pd3": -0.17}, "mean_basin_volumes_Å3": {"W": 13.6, "Pd": 15.0, "Au": 17.9}}, "structure": {"cell": {"a": 3.933, "c": 7.862}, "sites": [["W", "1a", 0, 0, 0], ["Pd", "1c", 0.5, 0.5, 0], ["Pd", "1d", 0.5, 0.5, 0.5], ["Pd", "4i", 0, 0.5, 0.2357], ["Au", "1b", 0, 0, 0.5]], "relaxed_in": "r²SCAN", "starting_structure": "a calculated one from the Open Quantum Materials Database"}, "ground_state": {"method": "r²SCAN", "program": "our DFT code", "energy_above_hull_meV_per_atom": 0, "magnetic_order": "none"}, "run_times": {"this_property": ["Our DFT code, r²SCAN single point with Bader charges (8 atoms, 810 k-points): 22 s on 4 vCPUs (AMD EPYC)."]}}